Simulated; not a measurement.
{"formula": "BaCu", "space_group": "R-3m", "property": "Bader charges", "method": {"name": "r²SCAN+rVV10, with Bader's analysis of the density", "program": "our DFT code", "known_error": "In our tests on over 100 crystals, our DFT code's and VASP's mean charges of an element differed by 0.01 e in the median, and by about 0.3 e at most, in perchlorates, where our DFT code's match a calculation with all the electrons."}, "notes": ["A Bader charge is not an oxidation state: in a salt it's usually smaller, and in an alloy it also counts how the atoms share the space.", "Our own script averages the atoms' charges, and gives any maximum of the density on a bond between two like atoms of a non-metal or metalloid to those atoms.", "Electrons between the atoms, as in an electride, count as an atom's unless the density has a maximum there."], "structure": {"cell": {"a": 4.419, "c": 24.69}, "sites": [["Ba", "6c", 0, 0, 0.0837], ["Cu", "6c", 0, 0, 0.3332]], "relaxed_in": "r²SCAN+rVV10", "starting_structure": "a calculated one from the Alexandria database"}, "values": {"mean_charges_e": {"Ba": 0.74, "Cu": -0.74}, "mean_basin_volumes_Å3": {"Ba": 45.6, "Cu": 24.0}}, "ground_state": {"method": "r²SCAN+rVV10", "program": "our DFT code", "energy_above_hull_meV_per_atom": 0, "magnetic_order": "none"}, "run_times": {"this_property": ["Our DFT code, r²SCAN+rVV10 single point with Bader charges (4 atoms, 1,728 k-points): 27 s on 4 vCPUs (AMD EPYC)."]}}